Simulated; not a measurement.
{"molecule": "V(NEtMe)3", "what": "The cross section and rate for the ionisation of tris(ethylmethylamido)vanadium by electrons, with its polarisability, in the gas", "formula": "C9H24N3V", "ligands": {"NEtMe": "ethylmethylamido"}, "about": "Each species is calculated as one molecule in vacuum, in its lowest form found. Molecules are chosen to fill series, and some have never been made.", "series": ["The ions of M(NEtMe)3, in the gas", "The ions of VX3, in the gas", "The ions of V(NEtMe)ₙ, in the gas"], "method": {"structure": "The lowest form found of the neutral, a triplet, from starts that the learned potential OrbMol-v2 proposed. It was relaxed in ωB97X-D3(BJ), in PySCF.", "cross_section": "The binary-encounter-Bethe (BEB) model of Kim and Rudd (Phys. Rev. A 50, 3954), a formula with no fitted constant, on the binding and kinetic energies of Hartree–Fock orbitals from PySCF 2.15.1. Those are in def2-TZVP. The level with the largest share (40%) of the orbital that ωB97X-D3(BJ)'s ion lacks is moved to ωB97M-V's vertical ionisation energy, as is any that lies above that, and the others keep Hartree–Fock's energies, which are often too deep. The rates depend strongly on those levels, so they're rougher than the peak. It's the total over all the ions that a collision gives, but leaves out excitation followed by autoionisation. Orbitals of like energies are listed together. Atoms beyond Ne have that basis uncontracted, and SBKJC core potentials, after Huo and Kim (Chem. Phys. Lett. 319, 576). Ionisation from those cores is left out.", "on_G₀W₀'s_levels": "The same sum, on ωB97X-D3(BJ)'s orbitals in that basis, with their binding energies from PySCF's G₀W₀ (density-fitted, by analytic continuation), and with no level moved. Each estimates a band of the photoelectron spectrum, without spin–orbit coupling, though beyond about 20 eV a real band often breaks up into satellites. Levels that DFT puts deeper than 40 eV only keep DFT's energies, and are marked so. A level's make-up is Löwdin's, in the free atoms' orbitals. Each spin has levels of its own, which only roughly stand for the ion's multiplets.", "dipole_and_polarisability": "ωB97M-V without its VV10 term, in PySCF, with all electrons in x2c-TZVPPall and diffuse functions. The polarisability is the electronic part alone, from the dipole in small static fields."}, "checks_against_measurements": ["On 1 measured peak cross section of a transition metal's compound, BEB on Hartree–Fock's levels is off by 0.30 Å² (2.0%), but that is too few to judge. BEB on G₀W₀'s levels is off by 9.7%.", "The rates, and the cross sections away from the peak, aren't checked.", "On 23 measured first photoelectron bands of transition metals' compounds (mostly closed shells), G₀W₀ is off by a mean of 0.25 eV (2.6%) and at most 0.7 eV, which passes the limit of 5% that was set beforehand. Their deeper levels aren't checked.", "On 16 measured polarisabilities (of hydrides, halides, three metallocenes and OsO4), ωB97M-V is off by a mean of 0.31 Å³ (3.6%), which passes the limit of 6% that was set beforehand, as do its trends. It had no case like this one, so this counts as unchecked."], "doubts": ["Some of these results are doubtful; see the notes after them."], "vertical_ionisation_energy_eV": {"ωB97M-V": 6.54, "PBE0-D3(BJ)": 6.34, "r²SCAN-D4": 6.08, "B2GP-PLYP-D3(BJ)": 6.76}, "Hartree–Fock_orbitals_[binding_eV,kinetic_eV,electrons]": [[8.3, 42.8, 1], [8.7, 41.6, 2], [9.0, 40.6, 1], [9.3, 42.7, 1], [9.5, 40.4, 1], [11.3, 65.8, 1, "moved to the ionisation energy"], [12.0, 47.1, 3], [12.2, 46.5, 1], [12.4, 40.2, 1], [12.7, 85.8, 1], [13.0, 34.3, 4], [13.1, 42.4, 1], [13.2, 30.1, 2], [13.2, 36.6, 2], [13.4, 39.6, 1], [13.5, 29.3, 1], [13.6, 48.5, 1], [13.7, 70.3, 1], [14.1, 31.5, 3], [14.1, 37.3, 1], [14.4, 30.9, 1], [14.7, 46.5, 1], [15.1, 27.0, 4], [15.4, 27.1, 2], [16.0, 32.5, 2], [16.4, 31.1, 7], [16.8, 30.5, 3], [17.0, 25.9, 3], [17.0, 37.1, 1], [17.3, 24.4, 2], [21.5, 37.6, 6], [23.8, 38.1, 6], [27.2, 36.8, 6], [31.7, 46.2, 6], [51.9, 74.5, 1], [53.6, 73.9, 2], [57.9, 74.9, 2], [59.3, 75.0, 1], [86.2, 41.0, 1], [90.6, 41.2, 1], [305.6, 436.0, 18], [421.9, 601.9, 6]], "BEB_cross_section_Å²": {"8 eV": 0.155, "10 eV": 0.847, "12 eV": 1.92, "15 eV": 4.67, "20 eV": 11.8, "30 eV": 22.8, "50 eV": 32.2, "70 eV": 34.5, "100 eV": 33.9, "200 eV": 27.2, "500 eV": 16.1, "1000 eV": 9.82}, "its_peak": {"eV": 77, "Å²": 34.6}, "BEB_rate_coefficient_for_Maxwellian_electrons_m³_per_s": {"kT = 2 eV": {"value": 1.2e-15, "with_the_methods'_highest_and_lowest_ionisation_energies": [1.1e-15, 1.3e-15]}, "kT = 3 eV": {"value": 7.7e-15, "with_the_methods'_highest_and_lowest_ionisation_energies": [7.5e-15, 8.1e-15]}, "kT = 5 eV": {"value": 4.5e-14, "with_the_methods'_highest_and_lowest_ionisation_energies": [4.5e-14, 4.6e-14]}, "kT = 10 eV": {"value": 2.3e-13, "with_the_methods'_highest_and_lowest_ionisation_energies": [2.3e-13, 2.3e-13]}}, "on_G₀W₀'s_levels": {"G₀W₀_levels_[binding_eV,kinetic_eV,electrons,make-up]": [[7.3, 54.8, 1, "61% N 2p"], [7.4, 75.2, 2, "41% V 3d, 38% N 2p"], [7.6, 44.6, 1, "72% N 2p"], [7.6, 103.5, 1, "72% V 3d"], [8.0, 42.5, 1, "70% N 2p"], [8.4, 44.2, 1, "63% N 2p"], [8.4, 55.7, 1, "51% N 2p, 28% V 3d"], [10.6, 52.9, 2, "43% N 2p, 22% C 2p"], [10.8, 50.6, 2, "40% N 2p, 24% C 2p"], [11.1, 42.8, 1, "41% N 2p, 25% C 2p"], [11.2, 49.4, 1, "34% N 2p, 27% C 2p"], [12.3, 31.0, 4, "54% C 2p, 42% H 1s"], [12.3, 36.6, 6, "62% C 2p, 25% H 1s"], [12.6, 31.8, 2, "56% C 2p, 38% H 1s"], [13.1, 32.0, 4, "52% C 2p, 36% H 1s"], [13.4, 32.0, 2, "52% C 2p, 34% H 1s"], [14.2, 27.5, 6, "58% C 2p, 33% H 1s"], [14.7, 31.8, 3, "56% C 2p, 21% H 1s"], [15.0, 31.2, 5, "55% C 2p, 21% H 1s"], [15.3, 32.3, 4, "53% C 2p, 21% N 2p"], [15.6, 25.9, 4, "58% C 2p, 24% H 1s"], [15.8, 24.6, 2, "57% C 2p, 25% H 1s"], [19.0, 38.6, 6, "29% H 1s, 29% C 2p"], [21.1, 39.2, 6, "39% C 2s, 33% H 1s"], [23.7, 37.8, 6, "53% C 2s, 26% H 1s"], [26.8, 46.8, 6, "39% N 2s, 31% C 2s"], [46.0, 73.4, 2, "98% V 3p", "DFT's"], [47.0, 73.3, 1, "98% V 3p", "DFT's"], [48.7, 74.0, 3, "98% V 3p", "DFT's"], [74.0, 40.5, 1, "97% V 3s", "DFT's"], [76.2, 40.8, 1, "97% V 3s", "DFT's"], [279.7, 435.5, 18, "99% C 1s", "DFT's"], [391.1, 601.4, 6, "100% N 1s", "DFT's"]], "BEB_cross_section_Å²": {"8 eV": 0.222, "10 eV": 1.47, "12 eV": 2.97, "15 eV": 7.02, "20 eV": 15.8, "30 eV": 28.4, "50 eV": 38.4, "70 eV": 40.5, "100 eV": 39.3, "200 eV": 31.2, "500 eV": 18.3, "1000 eV": 11.1}, "its_peak": {"eV": 73, "Å²": 40.5}, "BEB_rate_coefficient_for_Maxwellian_electrons_m³_per_s": {"kT = 2 eV": 1.9e-15, "kT = 3 eV": 1.1e-14, "kT = 5 eV": 6.2e-14, "kT = 10 eV": 2.9e-13}, "agreement": "Its first level, at 7.29 eV, is 11% above ωB97M-V's vertical ionisation energy. Its peak is 17% above that on Hartree–Fock's levels, and its rate at kT = 3 eV is 47% above theirs."}, "in_ωB97M-V": {"dipole_moment_D": 0.86, "mean_polarisability_Å³": 27.2}, "atoms_in_ωB97X-D3(BJ)_Å": "V 0.000 0.000 0.000; C -0.778 3.050 0.300; C 0.643 2.810 0.793; N 1.034 1.425 0.643; C 2.391 1.168 1.071; H -1.495 2.422 0.852; H -1.070 4.103 0.432; H -0.864 2.801 -0.770; H 0.722 3.114 1.859; H 1.344 3.469 0.239; H 2.538 1.411 2.143; H 2.645 0.099 0.952; H 3.138 1.752 0.495; C -0.431 0.112 3.253; C -1.573 -0.580 2.520; N -1.379 -0.683 1.083; C -2.466 -1.428 0.467; H -0.615 0.101 4.338; H 0.526 -0.402 3.065; H -0.317 1.156 2.928; H -2.520 -0.041 2.728; H -1.708 -1.597 2.941; H -2.298 -1.537 -0.614; H -2.554 -2.444 0.899; H -3.441 -0.921 0.616; C 1.961 -0.781 -2.080; C 0.685 -0.360 -2.800; N -0.360 -0.052 -1.846; C -1.568 0.448 -2.461; H 2.750 -1.084 -2.785; H 1.770 -1.643 -1.415; H 2.361 0.052 -1.478; H 0.903 0.518 -3.444; H 0.357 -1.170 -3.484; H -2.314 0.699 -1.690; H -1.384 1.363 -3.060; H -2.026 -0.301 -3.138", "notes_on_the_results": {"doubts": ["G₀W₀'s first level is over 10% from ωB97M-V's vertical ionisation energy, so the rates, which depend strongly on the threshold, are rougher than usual.", "In ωB97M-V, V(NEtMe)3⁺ at the neutral's structure is a mixture of spins (⟨S²⟩ is 0.96, against 0.75 for a pure doublet), and no energy is corrected for that."]}, "run_times": ["ωB97X-D3(BJ) relaxations of a neutral species, with its vibrations, and its single points in four functionals and with spin–orbit coupling, and its ions at that structure, its Hartree–Fock orbitals and its dipole in small fields, in PySCF (37 atoms): 9,119 s on 16 vCPUs (AMD EPYC).", "ωB97X-D3(BJ) single points of a neutral and its cation, with the neutral's Hartree–Fock orbitals and G0W0 levels, in PySCF (37 atoms): 1,647 s on 16 vCPUs (Intel Xeon)."]}